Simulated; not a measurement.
{"formula": "K3TlTh2Se6", "space_group": "C2/m", "property": "electric field gradients and quadrupole couplings", "method": {"name": "r²SCAN+rVV10", "program": "dft", "known_error": "In our tests on 74 crystals, 83 quadrupole couplings of various elements lay typically 10% from the measured ones, and within 25% four times in five, though small ones can be far off."}, "notes": ["The gradients are for atoms at rest. Vzz is the tensor's principal value of largest size. A coupling is the size of eQVzz/h, for the isotope's tabulated quadrupole moment Q (Stone, IAEA, INDC(NDS)-0833, 2021). A site's number counts its element's sites in the structure's order.", "Spin–orbit coupling is left out, which can move the gradients at and beside Tl and Th. In our tests it moved some heavy elements' by next to nothing, and Bi's in Bi₂Se₃ by over half.", "We haven't compared a gradient at Tl and Th with measurement, so the known error doesn't cover it.", "The remaining notes are on the crystal's structure and ground state.", "The gap in r²SCAN+rVV10 is typically 20 to 30% too narrow, by our tests."], "caution": "Some of these results are doubtful; see the notes after them.", "structure": {"cell": {"a": 19.528, "b": 4.369, "c": 9.222, "beta": 103.34}, "sites": [["K", "2a", 0, 0, 0], ["K", "4i", 0.3473, 0, 0.6634], ["Tl", "2c", 0, 0, 0.5], ["Th", "4i", 0.335, 0, 0.1698], ["Se", "4i", 0.1751, 0, 0.6262], ["Se", "4i", 0.1762, 0, 0.0584], ["Se", "4i", 0.4795, 0, 0.2366]], "relaxed_in": "r²SCAN+rVV10", "starting_structure": "a calculated one from the Alexandria database"}, "values": {"sites": {"K1": {"Vzz_1e21_V_per_m2": 2.4, "asymmetry": 0.36, "Vzz_axis": "at 82° to its shortest bond (to Se)", "isotope": "39K", "quadrupole_coupling_size_MHz": 3.49, "highest_NQR_line_MHz": 1.78}, "K2": {"Vzz_1e21_V_per_m2": -1.39, "asymmetry": 0.87, "Vzz_axis": "towards a neighbouring Se", "isotope": "39K", "quadrupole_coupling_size_MHz": 2.02, "highest_NQR_line_MHz": 1.13}, "Tl": {"Vzz_1e21_V_per_m2": 10.2, "asymmetry": 0.39}, "Th": {"Vzz_1e21_V_per_m2": 13.6, "asymmetry": 0.58, "isotope": "229Th", "quadrupole_coupling_size_MHz": 1020, "highest_NQR_line_MHz": 289}, "Se1": {"Vzz_1e21_V_per_m2": 2.23, "asymmetry": 0.64}, "Se2": {"Vzz_1e21_V_per_m2": -2.24, "asymmetry": 0.03}, "Se3": {"Vzz_1e21_V_per_m2": -6.13, "asymmetry": 0.6}}}, "ground_state": {"method": "r²SCAN+rVV10", "program": "dft", "energy_above_hull_meV_per_atom": 36, "magnetic_order": "none"}, "notes_on_the_results": {"notes": ["Where the asymmetry is near 1, Vzz's sign and axis say little."]}, "run_times": {"this_property": ["r²SCAN+rVV10 single point with electric field gradients (12 atoms, 108 k-points): 14 s on 16 vCPUs (Intel Xeon)."]}}